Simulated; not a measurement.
{"formula": "MnFe6Ga6", "space_group": "Immm", "property": "dilute substitutional solute", "of": {"solute": "Mo"}, "method": {"name": "r²SCAN supercell, relaxed in a fixed cell and corrected for its strain", "program": "dft", "known_error": "In pure non-magnetic metals, plain r²SCAN missed 22 measured heats of solution by 0.13 eV on average and up to 0.5, 32 changes of volume by 0.6 Å³ and up to 3.8, with transition metals' the worst, and 18 bindings with a vacancy by 0.07 eV and up to 0.2, and all three heats at saturation were 0.3 to 0.7 eV too high; no compound was checked; no magnet was checked in this functional."}, "notes": ["One atom of Mo took the place of one of Mn or Fe or Ga in a ferromagnetic supercell of 52 atoms that repeats every 9.8 Å, and the atoms were relaxed in the fixed cell. Each of six unlike sites was calculated.", "An element's sites are numbered in the order in which the structure lists them.", "The remaining notes are on the crystal's structure and ground state.", "r²SCAN can give a metal moments that are too large, or that the real one lacks, and can choose the wrong order."], "values": {"replaces": "Mn", "heat_of_solution_from_its_element_eV": 0.19, "chemical_potential_of_the_replaced_atom_for_that_heat_from_its_element_eV": -0.52, "heat_of_solution_at_saturation_eV": 0.69, "change_of_volume_Å3_per_solute_atom": -1.2}, "structure": {"cell": {"a": 4.951, "b": 8.422, "c": 8.55}, "sites": [["Mn", "2a", 0, 0, 0], ["Fe", "4h", 0, 0.2536, 0.5], ["Fe", "8k", 0.25, 0.25, 0.25], ["Ga", "4g", 0, 0.3086, 0], ["Ga", "4i", 0, 0, 0.3364], ["Ga", "4j", 0.5, 0, 0.1699]], "relaxed_in": "r²SCAN", "starting_structure": "a calculated one from the Alexandria database"}, "ground_state": {"method": "r²SCAN", "program": "dft", "energy_above_hull_meV_per_atom": 0, "magnetic_order": "ferromagnetic"}, "notes_on_the_results": {"notes": ["Its heat of solution on Mn is 0.19 eV, counted from bcc Mo (space group Im-3m). That is for the growth of the host that favours the solute most, with a chemical potential, counted from the element at 0 K, of −0.52 eV for Mn, in equilibrium with solid Fe₃Ga from the Materials Project and solid Fe₃Ga₄ from the Materials Project. The heat would be 0.71 eV on Fe2, 0.73 eV on Fe1, 0.92 eV on Ga1, 1.53 eV on Ga2 and 1.57 eV on Ga3, in the growth that favours each. So those differences needn't be site preferences. The Mo prefers the site of Mn to that of Fe2 by 0.55 eV where the host is grown poorest in Mn, the site of Mn to that of Fe2 by 0.39 eV where it is poorest in Fe, and the site of Mn to that of Fe2 by 0.38 eV where it is poorest in Ga. At saturation the heat on Mn is 0.69 eV, with chemical potentials, counted from the elements at 0 K, of −0.31 eV for Mo and −0.33 eV for Mn, in equilibrium with solid Fe₃Ga from the Materials Project and solid MoGa₄ (structure by analogy). That heat depends on how stable solid MoGa₄ really is, for which only a predicted structure was used. The higher the heat at saturation, the less dissolves.", "With the Mo on Mn, relaxing moves the nearest atoms: 8 Ga by 0.03 Å inwards on average. The Mo stays on the site, and as nearest neighbours has 8 Ga at 2.62 to 2.83 Å. By the cell's stress and the host's bulk modulus, each atom of Mo would shrink the crystal by 1.2 Å³, or 9% of a mean atom's volume. The Mo has next to no moment. It changes the crystal's net moment by −3.25 μB.", "On Fe2 the Mo would change the volume by +9.7 Å³, has next to no moment, and has 4 Fe at 2.52 Å and 6 Ga at 2.60 Å. On Fe1 it would change the volume by +9.7 Å³, has a moment of 0.10 μB against the host's, and has 4 Fe at 2.51 Å and 6 Ga at 2.60 Å. On Ga1 it would change the volume by +0.0 Å³, ends 0.86 Å off the site, has a moment of 0.26 μB along the host's, and has 7 Ga at 2.61 to 2.92 Å, 6 Fe at 2.78 to 2.81 Å and 1 Mn at 2.88 Å. On Ga2 it would change the volume by +0.7 Å³, has a moment of 0.14 μB against the host's, and has 6 Fe at 2.53 to 2.77 Å, 5 Ga at 2.67 to 3.07 Å and 1 Mn at 3.05 Å.", "No site between the atoms was calculated. Each cell was relaxed again after the Mo had been pushed 0.3 Å off its place, so that no symmetry could hold it. That lowered the cell's energy by 0.04 eV for the lone Mo on Ga2, and the results above are for that form. A lower form may still have been missed. Zero-point motion and the entropy of vibrations are left out."]}, "run_times": {"this_property": ["Choice of a supercell: 2 s on 16 vCPUs (AMD EPYC).", "r²SCAN single point (13 atoms, 864 k-points, spin-polarised): 62 s on 4 vCPUs (AMD EPYC 9R45).", "r²SCAN single point, 23 runs (spin-polarised): from 23 s (52 atoms, 3×3×3 k-mesh) to 22 min (52 atoms, 6×6×6 k-mesh) on 16 vCPUs, summing to 60 min.", "r²SCAN relaxation in a fixed cell, 19 runs (52 atoms, 3×3×3 k-mesh, spin-polarised): from 36 s (4 steps) to 5.5 min (5 steps) on 16 vCPUs, summing to 41 min.", "Together these used 27 vCPU-hours.", "Its runs, timed or not, include those on the perfect crystal, but not any shared ones behind its elements' energies and its competing phases."]}}